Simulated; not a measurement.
{"fragment": "Al(Me-amd)(C2H5)2", "formula": "AlC8H19N2", "abbreviations": {"Me-amd": "N,N'-dimethylacetamidinate, C4H9N2"}, "face": "RhAl(110)", "about": "Part of a network of reactions for the thermal atomic layer deposition of RhAl on itself. The slab was cut from the crystal at rev-vdW-DF2's lattice (a = 2.990 Å), and is 6.4 Å thick, with its lowest 50% of atoms held and Al and Rh outermost. In rev-vdW-DF2 it had the lowest surface energy of 8 endings of 5 low-index faces that aren't polar, each in its smallest cell, at chemical potentials midway between those of the film's equilibria with its two neighbouring solids. In rev-vdW-DF2's tests of this slab with Cl, CO and an adatom, a finer k-mesh than the energies' moved an energy of adsorption by up to 0.04 eV (2.3%), a wider cell (where the site was the same) by 0.009 eV (0.5%), and more held layers by 0.06 eV (3.7%), where the percentages are of those energies' mean size.", "method": "Plane-wave PAW DFT. rev-vdW-DF2 made the structures and vibrations, from starts that learned potentials proposed, and r²SCAN+rVV10, optB88-vdW and RPBE are single points on those structures. optB88-vdW is close kin to rev-vdW-DF2, so their agreement shows little, and RPBE has no dispersion, so it binds large fragments too weakly. A star marks what is adsorbed. Each fragment is alone in its cell on a clean face, where a film that grows is crowded and rough. Energies are electronic, with no zero-point energy unless they say so. The slab is Al56Rh56, with its lowest 56 atoms held, in a cell of 1.77 nm² by 25 Å, with a dipole correction. Its k-mesh is 2×2 shifted for structures and 2×2 shifted for energies, which are extrapolated from a Gaussian smearing of 0.2 eV. Each energy had a search for lower electronic states. rev-vdW-DF2's also tested for a magnet, and the other methods have spin only where it found one. Free molecules and solids were relaxed in rev-vdW-DF2 too, in cells and meshes of their own, and each method has one cutoff for them and the slab. Atoms count as bonded within 1.22 times the sum of their covalent radii plus 0.1 Å, and hollows of different stacking aren't told apart. Wavenumbers are with the slab held still, so by the reduced mass the stretch of a bond to one of its atoms is too low, by up to about half where that atom is much the lighter.", "search": "The learned potential PET-MAD relaxed 112 starts, which were made by docking it at random sites. It then tried 96 changes to the lowest. Another learned potential relaxed 144 more starts. DFT relaxed 4 of the proposed structures.", "known_errors": ["Against 9 binding energies of H, O and small molecules on Ru, Rh and Ir, derived from measurements, the mean absolute error was 0.33 eV (29% of the mean size) in rev-vdW-DF2, 0.49 (43%) in r²SCAN+rVV10, 0.33 (29%) in optB88-vdW and 0.29 (25%) in RPBE. In rev-vdW-DF2, all of them were too strong. RPBE's error is mostly that of NH₃ and two alkanes, which it binds too weakly or not at all. In rev-vdW-DF2, 7 differences between them of over 0.2 eV (0.61 on average) were 25% off, and 100% had the right sign. So rev-vdW-DF2 missed our pass mark (0.2 eV and 25%, with differences under 50% off and 85% right in sign). Trends between faces are barely tested. No measured case had a halogen, a precursor or a large ligand, or was on Mo or a compound.", "In all 26 whole reactions that were checked against tabulated enthalpies (of metal halides, carbonyls and RuO₄), all four methods put the way from the gaseous precursor to the film too far uphill, by a mean 1.6 to 1.9 eV a molecule (47% to 57% of the mean size). Their spread doesn't show this error, and how it's shared among the steps is unknown.", "A random 75 early fragments were searched again, about three times as hard and from another seed. In rev-vdW-DF2 that found a state over 0.1 eV lower (3% of a mean formation energy) in 6 of them, by at most 0.8 eV. The larger ones among them had had about 50 to 65 starts on PET-MAD, where later ones have 112."], "first_starts_that_became_something_else_on_PET-MAD": {"Al(Me-amd)(C2H5)* + C2H5*": 4}, "adsorption_energy_eV": {"reaction": "Al(Me-amd)(C2H5)2(g) → Al(Me-amd)(C2H5)2*", "rev-vdW-DF2": -1.79, "r²SCAN+rVV10": -2.04, "optB88-vdW": -1.84, "RPBE": 0.41, "range": "2.45 eV, 161% of their mean size (0.25 eV without RPBE)", "signs": "differ, but only by RPBE's"}, "formation_energy_eV": {"reaction": "Al(solid) + 8 CH4(g) + 2 NH3(g) → Al(Me-amd)(C2H5)2* + 9.5 H2(g)", "rev-vdW-DF2": 4.35, "r²SCAN+rVV10": 4.97, "optB88-vdW": 3.98, "RPBE": 7.97, "range": "3.99 eV, 75% of their mean size (0.99 eV without RPBE)", "signs": "agree"}, "desorption": {"about": "Whole, by detailed balance with an ideal gas, assuming that every collision sticks with no barrier, on 15 sites a nm². It may react sooner. The adsorbate's atoms vibrate harmonically on a rigid slab, with imaginary modes and those under 50 cm⁻¹ raised to that, which understates the entropy of what is loosely bound.", "°C": [200, 300, 400], "rev-vdW-DF2_zero_point_change_on_adsorbing_eV": 0.01, "free_energy_of_adsorption_at_10_Pa_eV": {"rev-vdW-DF2": [-0.14, 0.21, 0.55], "r²SCAN+rVV10": [-0.39, -0.05, 0.29], "optB88-vdW": [-0.18, 0.16, 0.5]}, "log10_rate_constant_per_s": {"rev-vdW-DF2": [2.3, 5.6, 7.8], "r²SCAN+rVV10": [-0.4, 3.3, 5.9], "optB88-vdW": [1.8, 5.2, 7.5], "range": [2.7, 2.3, 1.9]}, "unbound_at_this_structure_or_too_weakly_bound_for_a_rate_in": ["RPBE"]}, "in_rev-vdW-DF2": {"bonded": "Al to 1 Al and 1 Rh; N to 1 Al; N to 1 Rh", "bonds_to_the_slab_Å": {"Al1–Rh(s)": [2.5], "Al1–Al(s)": [3.08], "N20–Al(s)": [2.04], "N26–Rh(s)": [2.19]}, "own_bonds_Å": {"Al1–C2": 2.01, "C2–C5": 1.53, "Al1–C9": 2.01, "C9–C12": 1.53, "Al1–N20": 2.16, "C16–N20": 1.49, "N20–C21": 1.39, "C21–C22": 1.51, "C21–N26": 1.31, "N26–C27": 1.47}, "bader_charge_e": -0.1, "bader_charges_e": {"Al1": 2.15, "C2": -0.62, "C5": 0.03, "C9": -0.63, "C12": 0.01, "C16": 0.29, "N20": -1.43, "C21": 0.97, "C22": 0.01, "N26": -1.12, "C27": 0.31}, "work_function_eV": {"clean": 5.02, "with_it": 4.25}, "d_band_centre_of_the_bonded_atoms_when_clean_eV": -1.62, "largest_move_of_a_slab_atom_Å": 0.22, "wavenumbers_cm-1": "43 57 66 74 90 96 108 123 132 138 150 153 162 189 194 203 219 232 235 258 273 284 328 355 377 462 508 526 543 569 588 602 629 786 868 894 919 930 939 978 982 1001 1012 1066 1090 1094 1105 1127 1140 1146 1200 1212 1286 1334 1349 1357 1362 1380 1388 1395 1402 1403 1409 1419 1424 1432 1435 1436 1449 1462 1536 2662 2788 2874 2875 2877 2889 2912 2924 2931 2932 2942 2951 2956 2979 2990 3002 3010 3031 3073", "poses_and_their_eV_above_it_on_the_structures_mesh": [["Al to 2 Al and 1 Rh; N to 1 Rh; N to 1 Al", 0.0], ["Al to 1 Al and 1 Rh; N to 1 Al; N to 1 Rh", 0.0], ["Al to 1 Al and 1 Rh; N to 1 Al; N to 1 Rh", 0.03], ["Al to 1 Al and 2 Rh; N to 1 Rh; N to 1 Al", 0.03]], "structure_Å": "Al1 0.00 0.00 2.31; C2 0.22 -1.67 3.41; H3 -0.32 -2.52 2.95; H4 -0.28 -1.48 4.38; C5 1.68 -2.08 3.67; H6 2.22 -2.29 2.73; H7 1.75 -3.00 4.27; H8 2.24 -1.30 4.19; C9 0.74 1.62 3.23; H10 0.43 1.57 4.30; H11 0.32 2.57 2.85; C12 2.27 1.70 3.17; H13 2.76 0.85 3.67; H14 2.68 2.63 3.59; H15 2.63 1.67 2.11; C16 -2.46 1.65 2.93; H17 -2.09 2.47 2.28; H18 -1.97 1.76 3.91; H19 -3.55 1.78 3.03; N20 -2.13 0.37 2.26; C21 -2.69 -0.77 2.81; C22 -3.10 -0.75 4.26; H23 -2.66 0.11 4.78; H24 -4.20 -0.67 4.35; H25 -2.78 -1.66 4.77; N26 -2.83 -1.84 2.06; C27 -3.37 -3.05 2.70; H28 -4.01 -3.58 1.97; H29 -3.99 -2.84 3.58; H30 -2.55 -3.74 2.97; Al(s) -2.20 0.53 0.22; Rh(s) 0.27 -0.31 -0.16; Rh(s) -2.24 -2.09 -0.03"}, "run_times": ["a search for a fragment's poses with the learned potential PET-MAD (142 atoms): 1,314 s on 16 vCPUs (AMD EPYC).", "relaxations with a learned potential, and not DFT (142 atoms): 34 s on one shared H100.", "rev-vdW-DF2 relaxation of a slab, 5 runs (112 to 142 atoms): 67 to 877 s each on 16 vCPUs (AMD EPYC, Intel Xeon).", "rev-vdW-DF2 single point on a slab, with a search for lower electronic states, 4 runs (112 to 142 atoms): 44 to 607 s each on 16 vCPUs (AMD EPYC, Intel Xeon).", "r²SCAN+rVV10 single point on a slab, with a search for lower electronic states, 2 runs (112 to 142 atoms): 195 to 207 s each on 16 vCPUs (AMD EPYC).", "optB88-vdW single point on a slab, with a search for lower electronic states, 2 runs (112 to 142 atoms): 58 to 106 s each on 16 vCPUs (AMD EPYC, Intel Xeon).", "RPBE single point on a slab, with a search for lower electronic states, 2 runs (112 to 142 atoms): 45 to 102 s each on 16 vCPUs (AMD EPYC, Intel Xeon).", "rev-vdW-DF2 force constants of an adsorbate by finite differences in the DFT code, 5 runs (142 atoms): 940 to 3,727 s each on 16 vCPUs (AMD EPYC, Intel Xeon)."]}